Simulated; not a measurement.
{"formula": "In3AlAs4", "space_group": "P-43m", "property": "point defect", "of": {"defect": "interstitial As"}, "method": {"name": "r²SCAN+rVV10 supercell at one k-point, searched from several starting structures in PBEsol, corrected for its size, and set against HSE06's band edges, with the energies of the states that are stable or nearly so from a larger supercell of 96 atoms", "program": "VASP 6.6.1, with our DFT code for the band edges and the permittivity, and pydefect 0.10.1 for the correction", "known_error": "This sort of defect wasn't checked systematically, but donors' levels deeper than 0.1 eV were 0.4 eV from measured ones on average, and anion vacancies' 0.6 eV, and localised holes were up to 0.8 eV too deep; formation energies were 0.5 eV off for Schottky and Frenkel pairs, nearly all in halides, and a like calculation of neutral oxygen vacancies was 0.8 eV off; those tests had no larger supercell."}, "notes": ["Charges from +3 to −3 were calculated, in a supercell of 48 atoms whose images lie 10.3 Å apart. There, at one mean-value k-point, away from Γ, VASP relaxed 36 defect structures with PBEsol, and then, with r²SCAN+rVV10, the best at each charge that the defect held. A relaxation stops, often at its first step in the second functional, once it is predicted to gain under 4 meV more in the first or 8 meV in the second, and that gain is counted. One that runs out of steps may have up to 50 meV left. The size correction (after Kumagai and Oba) uses a static permittivity of 13.6."], "caution": "Some of these results are doubtful; see the notes after them.", "values": {"host_band_gap_eV": 1.03, "stable_charges": [3, 1, 0], "further_charges_may_be_stable": true, "transition_levels": [{"charges": "+3/+1", "above_valence_band_eV": 0.22, "below_conduction_band_eV": 0.81}, {"charges": "+1/0", "above_valence_band_eV": null, "below_conduction_band_eV": null}], "formation_energy_with_fermi_level_at_valence_band_top_eV": {"+3": 2.12, "+2": 2.4, "+1": 2.57, "0": 3.0, "-1": 4.12}, "formation_energy_with_fermi_level_in_mid_gap_eV": 3.0, "growth_for_these_energies": {"favours_the_defect": "most", "chemical_potentials_from_elements_at_0_K_eV": {"As": 0.0}, "in_equilibrium_with": ["the phases into which the crystal would decompose, in its place", "elemental As"]}, "opposite_growth": {"chemical_potentials_from_elements_at_0_K_eV": {"As": -0.72}, "in_equilibrium_with": ["the phases into which the crystal would decompose, in its place", "elemental In", "solid InAlAs₂ from Alexandria"], "adds_to_formation_energy_eV": 0.72}, "unpaired_electrons": {"+3": 0, "+1": 0, "0": 1}, "capture_of_a_carrier": {"charge_before": 3, "captures": "electron", "zero_phonon_line_eV": 0.75, "relaxation_energy_eV": 0.45, "mean_phonon_energy_meV": 13, "huang_rhys_factor": 33.9, "classical_barrier_to_nonradiative_capture_eV": 0.05, "emission_peak_if_radiative_eV": null, "emission_width_at_300_K_eV": null}}, "structure": {"cell": {"a": 5.972}, "sites": [["In", "3c", 0, 0.5, 0.5], ["Al", "1a", 0, 0, 0], ["As", "4e", 0.2391, 0.2391, 0.2391]], "relaxed_in": "r²SCAN+rVV10", "starting_structure": "an ordered model of a disordered alloy, made by putting other elements into a structure from the Materials Project or the Crystallography Open Database and relaxing it with the learned potential PET-OMat"}, "ground_state": {"method": "r²SCAN+rVV10", "program": "our DFT code", "energy_above_hull_meV_per_atom": 8, "magnetic_order": "none"}, "notes_on_the_results": {"notes": ["Aligned by the mean electrostatic potential, HSE06's valence-band top lies 0.16 eV below r²SCAN+rVV10's, and its conduction-band bottom 0.13 eV above r²SCAN+rVV10's, whose gap is 0.74 eV with the supercell's settings. Unless it is said below, a deep level stays put while those edges move, so its depth changes by that edge's shift.", "With r²SCAN+rVV10, VASP also relaxed the states that are stable or nearly so in a larger supercell, of 96 atoms whose images lie 14.6 Å apart, and corrected them likewise. That changed their energies by 0.00 eV at +3, +0.05 eV at +2, 0.00 eV at +1, +0.16 eV at 0, +0.15 eV at 0 with the hole trapped and +0.19 eV at −1. The results include those changes, while the structures, the relaxation that follows a capture and any other state's energy are the first cell's. Counting from the valence-band top, the first cell alone gave (+3/+1) at 0.23 eV; (+1/0) unsettled at 0.28 eV. A still larger cell might move the formation energy by up to as much again, either way.", "The level (+3/+1) takes more than one electron at once, but there the charge +2 lies 0.06 eV higher, so near that a negative U isn't shown. The level (+1/0) isn't settled, since if the localised hole comes out too deep, it comes out too near the valence band. The crossing (+1/−1) doesn't depend on that, and lies 0.78 eV above the valence-band top. No negative state was found to be stable in the gap (though the crossing (0/−1) lies only 0.09 eV inside the conduction band).", "At a charge of −1, it has 1 Al at 2.34 Å, 1 As at 2.56 Å and 2 In at 2.75 to 2.84 Å, and one As atom has moved 1.5 Å away from it. At a charge of +1, it has 3 As at 2.54 to 2.59 Å, 1 Al at 2.62 Å and 2 In at 2.78 Å. At a charge of +3, it has 4 As at 2.56 to 2.59 Å and 2 Al at 3.05 to 3.11 Å. At a charge of 0 the defect has the localised hole. It is shared by two As, which close from 2.56 to 2.42 Å and hold 39% and 18% of its orbital.", "These energies put the crystal 8 meV per atom above its competing phases of other formulas, which is within the functional's error, so it is taken as level with them, which narrows the chemical potentials' range or fixes them.", "At a charge of +3 the defect can capture an electron from the conduction-band bottom, which frees 0.75 eV. The atoms then move, by 5.1 amu^½ Å in mass-weighted distance, and give 0.45 eV to phonons, so the emission peaks at 0.30 eV. By the forces that set off that motion, the phonons' mean energy is 13 meV, and so the Huang–Rhys factor is 34. That makes the band 0.18 eV wide at half its height in the cold, and 0.36 eV at 300 K. The two states' parabolas cross 0.05 eV up, which is the classical barrier to capture without light. Any error in HSE06's gap passes into these energies. This capture is at the level (+3/+2), 0.29 eV above the valence-band top and 0.75 eV below the conduction-band bottom. That isn't among the levels above, since the state at a charge of +2 misses being stable by 0.06 eV where it comes nearest. In that state, with one unpaired electron and 48% of the atoms' spin on one As, it has 4 As at 2.54 to 3.02 Å, 1 Al at 2.83 Å and 2 In at 2.94 Å. Stiff modes rule the phonons' mean energy, so the Huang–Rhys factor is a lower bound. By these energies so much of what the capture frees goes to phonons that it would hardly give light, so its peak and width are only for information. In our tests in GaN, this method's emission peaks were 0.15 to 0.9 eV too low.", "That near the valence-band top, and at so high a charge, (+3/+1) may not lie in the gap at all, given the error of the correction for the cell's size.", "These numbers aren't settled, and are only for information. Counted from the valence-band top, the runs put the level (+1/0) at 0.43 eV.", "With the Fermi level at the valence-band top, the formation energy is 6.66 eV at a charge of −2 and 8.35 eV at −3. By these runs those charges are never stable, and in a larger cell the defect may not keep them.", "In GaN, two holes that spread as far over their neighbours as this one still came out about 0.2 eV too deep in the larger supercell. Each charge's spin was chosen in PBEsol, at a k-point that splits degenerate levels, so a higher one may be the true one. Only its likeliest places were calculated, so a lower one may have been missed. Only the nearest neighbours are listed, so longer bonds may be left out.", "The remaining notes are on the crystal's structure and ground state.", "At its size, the gap in r²SCAN+rVV10 is typically 20 to 40% too narrow, by our tests, and can be under half the real one."]}, "run_times": {"this_property": ["Our DFT code, r²SCAN single point, 2 runs (8 atoms): 5 s (54 k-points) and 7 s (256 k-points) on 4 vCPUs (AMD EPYC).", "Our DFT code, r²SCAN single point with band energies, 3 runs (8 atoms): from 3 s (5×5×5 k-mesh, bands at 4 k-points) to 12 s (108 k-points, bands at 51 k-points) on 4 vCPUs (AMD EPYC), summing to 20 s.", "Our DFT code, HSE06 single point (8 atoms, 5×5×5 k-mesh): 27 s on 16 vCPUs (AMD EPYC).", "Our DFT code, r²SCAN DFPT Γ-point phonons, permittivity and Born charges with their ground state (8 atoms, 256 k-points, 256-point k-mesh for the density and further k-points of its own for the field's response): 51 s on 16 vCPUs (AMD EPYC).", "pydefect, finite-size charge corrections, 53 runs: 1 to 3 s each on 4 vCPUs (AMD EPYC), summing to 1.9 min.", "Its runs, timed or not, include those on the perfect crystal, and any on an element, but not those behind its hull of competing phases."]}}